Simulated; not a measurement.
{"formula": "GdCo4B", "space_group": "P6/mmm", "property": "plasma frequency and Fermi velocity", "method": {"name": "r²SCAN", "program": "The DFT code and BoltzTraP2 26.3.1", "known_error": "In our tests on 28 metals, its plasma frequencies missed the measured ones by 13% in the median and were mostly too high, most of all in the magnets Fe and FeSn, at 1.7 and 2.6 times the measured."}, "notes": ["BoltzTraP2 interpolated the bands from 1628 irreducible k-points. The sums over the Fermi surface are at 300 K, without spin–orbit coupling. The plasma frequency is Drude's, unscreened. All electrons are taken to have one mean free path λ, which isn't calculated. Correlations that make electrons heavier are left out.", "These are the figures of the magnetic order that is given, and can change much with that order.", "The remaining notes are on the crystal's structure and ground state.", "r²SCAN puts the magnetic metals Cr, Fe and Co too low in energy beside many of their compounds, so one that has been made can seem unstable, most of all where that element is among its competing phases.", "r²SCAN can give a metal moments that are too large, or that the real one lacks, and can choose the wrong order."], "caution": "The crystal's structure or ground state is in some doubt; see the notes after the results.", "structure": {"cell": {"a": 5.047, "c": 6.766}, "sites": [["Gd", "1a", 0, 0, 0], ["Gd", "1b", 0, 0, 0.5], ["Co", "2c", "1/3", "2/3", 0], ["Co", "6i", 0.5, 0, 0.286], ["B", "2d", "1/3", "2/3", 0.5]], "relaxed_in": "r²SCAN", "starting_structure": "a calculated one from the Materials Project"}, "values": {"plasma_frequency_eV": 3.08, "rms_fermi_velocity_1e5_m_per_s": 2.9, "resistivity_times_mean_free_path_1e-16_ohm_m2": 17.9, "lowest_plasma_frequency_eV": 2.61, "highest_plasma_frequency_eV": 3.85, "resistivity_times_mean_free_path_along_best_axis_1e-16_ohm_m2": 15.0, "resistivity_times_mean_free_path_along_worst_axis_1e-16_ohm_m2": 19.9, "spin_polarisation_of_current_percent": -38}, "ground_state": {"method": "r²SCAN", "program": "dft", "energy_above_hull_meV_per_atom": 44, "magnetic_order": "ferrimagnetic"}, "notes_on_the_results": {"notes": ["The plasma frequency is 2.61 eV in the ab plane and 3.85 along c, with a root mean square of 3.08.", "The resistivity times λ is 19.9 × 10⁻¹⁶ Ω m² in the ab plane and 15.0 along c, with a harmonic mean of 17.9.", "The mean plasma frequency is 1.71 eV for the majority spin and 2.56 eV for the minority spin, which add in squares. In these sums the two spins have 0.35 and 0.19 states per eV and atom, with root-mean-square velocities of 2.00 and 4.06 × 10⁵ m/s. With one relaxation time, the current's spin polarisation is 38%, in favour of the minority spin.", "The remaining notes are on the crystal's structure and ground state.", "In its magnetic order, a distortion strains the crystal by up to 1.3% and shifts atoms by up to 0.03 Å, which is averaged out in the structure that is given."]}, "run_times": {"this_property": ["r²SCAN single point with band energies, 12 runs (12 atoms, 576 k-points, spin-polarised): from 28 s (bands at 90 k-points) to 57 s (bands at 325 k-points) on 16 vCPUs (AMD EPYC), summing to 8.4 min.", "BoltzTraP2, band interpolation and Boltzmann transport, 4 runs (12 atoms, 19 bands): from 9 s (90 irreducible k-points) to 27 s (1,628 irreducible k-points) on 4 vCPUs (AMD EPYC), summing to 58 s.", "Together these used 2.3 vCPU-hours."]}}